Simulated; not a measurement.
{"formula": "Sn2P2Se6", "space_group": "P2_1/c", "property": "Seebeck coefficient against doping and temperature", "of": {"carriers": "electrons"}, "method": {"name": "Boltzmann equation at a constant relaxation time, on HSE06's bands with spin–orbit coupling, as our own script fitted them to its levels and r²SCAN's", "program": "The DFT code and BoltzTraP2 26.3.1", "known_error": "In our only tests with gaps over 1 eV in r²SCAN, on three oxides and TiCoSb, whose gaps reach 2.2 eV, it fell short of all 14 measured coefficients, typically by a third. Our checks add no k-points between the lines that a note describes, so a value can occasionally be off by several times what they show, above all where many bands cross near an edge, as in a supercell."}, "notes": ["Each mass is that of one parabolic band with as many electrons and the same conductivity or Seebeck coefficient.", "The values without an axis are for grains of all orientations side by side. In so low a symmetry the axes are the conductivity's principal ones, which are found anew at each doping and temperature.", "While one sign of carrier conducts, the coefficient depends on how the relaxation time changes with energy, and not on its length. The second set of values has scattering in proportion to the density of states, which in doped crystals missed measurements by more, nearly always falling short, and sometimes had the wrong sign.", "The highest power factor is sought among the dopings of 10¹⁷ to 10²¹ per cm³ that give the coefficient the carriers' own sign, and leave the Fermi level within 0.5 eV of the gap.", "Doping only moves the Fermi level in the static crystal's bands, which is crude at 10²¹ per cm³. Phonon drag and polarons are left out, and whether the crystal can be so doped or so heated isn't calculated.", "The remaining notes are on the crystal's structure and ground state.", "The gap in r²SCAN+rVV10 is typically 20 to 30% too narrow, by our tests."], "values": {"net_doping_per_cm3": [1e+18, 1e+19, 1e+20, 1e+21], "seebeck_coefficient_microvolt_per_K": {"300 K": [-523, -325, -131, -26], "600 K": [-585, -387, -190, -47], "900 K": [-623, -425, -228, -67]}, "seebeck_coefficient_with_scattering_by_density_of_states_microvolt_per_K": {"300 K": [-514, -317, -128, 17], "600 K": [-574, -376, -177, 12], "900 K": [-601, -402, -202, -3]}, "seebeck_coefficient_by_axis_microvolt_per_K": {"best conducting": {"300 K": [-521, -323, -127, -21], "600 K": [-580, -382, -184, -39], "900 K": [-616, -418, -220, -57]}, "second": {"300 K": [-525, -328, -141, -34], "600 K": [-597, -399, -202, -55], "900 K": [-638, -439, -242, -76]}, "third": {"300 K": [-534, -337, -144, -38], "600 K": [-602, -404, -206, -69], "900 K": [-646, -447, -250, -97]}}, "conductivity_over_relaxation_time_1e18_per_ohm_m_s": {"300 K": [0.051, 0.51, 5.1, 46], "600 K": [0.051, 0.51, 5.2, 44], "900 K": [0.051, 0.51, 5.0, 41]}, "conductivity_over_relaxation_time_by_axis_1e18_per_ohm_m_s": {"best conducting": {"300 K": [0.12, 1.2, 12, 89], "600 K": [0.11, 1.1, 11, 85], "900 K": [0.11, 1.1, 11, 79]}, "second": {"300 K": [0.023, 0.23, 2.3, 28], "600 K": [0.024, 0.25, 2.5, 27], "900 K": [0.026, 0.26, 2.6, 25]}, "third": {"300 K": [0.014, 0.14, 1.5, 19], "600 K": [0.015, 0.15, 1.6, 19], "900 K": [0.017, 0.17, 1.7, 18]}}, "undoped_seebeck_coefficient_microvolt_per_K": {"900 K": -477}, "undoped_seebeck_coefficient_with_scattering_by_density_of_states_microvolt_per_K": {"900 K": -817}, "undoped_seebeck_coefficient_by_axis_microvolt_per_K": {"best conducting": {"900 K": -653}, "second": {"900 K": 148}, "third": {"900 K": -459}}, "undoped_conductivity_over_relaxation_time_1e18_per_ohm_m_s": {"900 K": 0.00039}, "undoped_conductivity_over_relaxation_time_by_axis_1e18_per_ohm_m_s": {"best conducting": {"900 K": 0.00076}, "second": {"900 K": 0.00021}, "third": {"900 K": 0.0002}}, "undoped_carriers_of_each_sign_per_cm3": {"900 K": 5700000000000000.0}, "fermi_level_above_the_conduction_band_bottom_eV": {"300 K": [-0.1, -0.04, 0.05, 0.38], "600 K": [-0.24, -0.12, 0.02, 0.36], "900 K": [-0.39, -0.21, -0.02, 0.34]}, "conductivity_mass_in_electron_masses": {"300 K": [0.56, 0.56, 0.55, 0.62], "600 K": [0.55, 0.55, 0.55, 0.64], "900 K": [0.56, 0.56, 0.56, 0.69]}, "seebeck_mass_in_electron_masses": {"300 K": [1.3, 1.2, 1.1, 0.86], "600 K": [1.0, 1.0, 0.94, 0.78], "900 K": [0.91, 0.91, 0.87, 0.76]}, "highest_power_factor_over_relaxation_time_1e10_W_per_m_K2_s": {"300 K": 9.1, "600 K": 19, "900 K": 29}, "doping_at_that_power_factor_per_cm3": {"300 K": 7e+19, "600 K": 1e+20, "900 K": 2e+20}, "seebeck_coefficient_at_that_power_factor_microvolt_per_K": {"300 K": -162, "600 K": -164, "900 K": -164}, "gap_of_these_bands_eV": 1.67}, "structure": {"cell": {"a": 6.852, "b": 7.673, "c": 11.909, "beta": 124.36}, "sites": [["Sn", "4e", 0.2482, 0.128, 0.2891], ["P", "4e", 0.1224, 0.6062, 0.0673], ["Se", "4e", 0.1048, 0.1881, 0.9412], ["Se", "4e", 0.2912, 0.6985, 0.9646], ["Se", "4e", 0.3783, 0.0065, 0.7669]], "relaxed_in": "r²SCAN+rVV10", "starting_structure": "a measured one from the Crystallography Open Database"}, "ground_state": {"method": "r²SCAN+rVV10", "program": "dft", "energy_above_hull_meV_per_atom": 12, "magnetic_order": "none"}, "notes_on_the_results": {"notes": ["The bands are r²SCAN's, corrected by a fit to HSE06's own levels at 35 k-points. Near the edges the fit misses a point that is left out of it by about 4 meV, on average.", "The bands have a gap of 1.67 eV, against a gap of 1.36 eV in r²SCAN with spin–orbit coupling.", "Within 0.3 eV of their bottom, the conduction bands have minima at a point near k = (0.42, 0, −0.75) (2 valleys). Here k is in the reciprocal axes of the conventional cell. Valleys with a barrier of under 15 meV between them count as one. Where two bands cross, the interpolation can make the crossing look like a valley.", "The sums count the calculated bands' states within 1.2 eV of the band edges, with BoltzTraP2's limit on the Fermi function's argument (fd._FD_XMAX) set to 60. For the second set, our script finds the mean squared velocity at each energy in bins of 0.005 meV, on up to eight randomly shifted k-meshes.", "BoltzTraP2 interpolated the bands from 2,047 k-points that symmetry leaves distinct, and misses further points near the edges by about 2 meV. The crystal's lattice planes lie up to 9.8 Å apart, so each k-point near a band edge was put on a line of 16 across the zone, at right angles to those planes. As a check, the sums were repeated with lines of half as many, and with a Fourier series that is smoother from one line to the next, each time with other random shifts. That changes the given tables of Seebeck coefficients and conductivities by 2% or less, with a coefficient's size taken as at least 86 μV/K and at most 500.", "The undoped values hang on the gap, and the coefficient above all on the assumption that electrons and holes have the same relaxation time. At 900 K they hold only for a perfect crystal, since a real one's defects can outnumber so few carriers. At 300 and 600 K so few carriers cross the gap that they aren't given."]}, "run_times": {"this_property": ["r²SCAN single point (20 atoms, 24 k-points): 20 s on 4 vCPUs (AMD EPYC).", "r²SCAN single point (20 atoms, 72 k-points): 13 s on 16 vCPUs (AMD EPYC).", "r²SCAN single point with band energies, 3 runs (20 atoms, 24 k-points): from 14 s (bands at 44 k-points) to 22 s (bands at 71 k-points) on 16 vCPUs (AMD EPYC), summing to 52 s.", "r²SCAN+SOC single point with band energies, 39 runs (20 atoms, 24 k-points): from 19 s (bands at 5 k-points) to 14 min (bands at 59 k-points) on 16 vCPUs, summing to 1.8 h.", "Gaussian-process model of a hybrid's correction to the bands, 3 runs: 3 s each on 4 vCPUs (Intel Xeon), summing to 9 s.", "HSE06+SOC single point with band energies, 5 runs (20 atoms, 8 k-points, bands at 6 k-points, light settings): 2.0 to 2.8 min each on 32 vCPUs (AMD EPYC), summing to 13 min.", "BoltzTraP2, band interpolation and Boltzmann transport, 3 runs (20 atoms, 14 bands): from 17 s (1,026 irreducible k-points) to 38 s (2,047 irreducible k-points) on 4 vCPUs (Intel Xeon), summing to 84 s.", "BoltzTraP2, band interpolation and search for valleys (20 atoms, 14 bands, 419 irreducible k-points): 2 s on 4 vCPUs (Intel Xeon).", "Together these used 36 vCPU-hours."]}}